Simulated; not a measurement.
{"series": "AlN with 8 Mg on cation sites and 8 X on cation sites, in a cell of 48 formula units, as a film at +1% strain", "what_changes": "the element X", "about": "These values are gathered from the members' own records, and the series may have further members that aren't given here. A pair of members is compared in the methods that have both. The methods disagree on it if two put it in opposite orders, each by more than any stated margin, and it's otherwise too close to tell if one is within that margin. Signs are counted likewise. A percentage is null where the mean size is within the margin. Agreement between methods doesn't show that they're right.", "quantities": [{"quantity": "the wurtzite phase's gap, in eV", "methods_and_checks": ["DFT, from structures that the learned potential PET-MAD proposed. Each semilocal functional has its own relaxations, and any other method is a single point on those of r²SCAN+rVV10. A film is a bulk cell, strained from its own composition's stress-free wurtzite phase. The gap counts a defect's level. The nearest checks against measurements follow. The HSE06 gap, against AlScN, AlBN, AlYN and ZnMgO films: 12% off on 13 values (mark 10%); the changes are 39% off; 7 of 8 go the right way. This missed our marks."], "members": [{"member": "Ti", "r²SCAN+rVV10": 1.82, "r²SCAN": 1.83, "PBEsol": 1.57, "LDA": 1.54, "HSE06": 2.75}, {"member": "Zr", "r²SCAN+rVV10": 2.27, "r²SCAN": 2.29, "PBEsol": 1.9, "LDA": 1.85, "HSE06": 3.06}, {"member": "Hf", "r²SCAN+rVV10": 2.58, "r²SCAN": 2.61, "PBEsol": 2.18, "LDA": 2.12, "HSE06": 3.39}, {"member": "Si", "r²SCAN+rVV10": 3.42, "r²SCAN": 3.42, "PBEsol": 2.77, "LDA": 3.01, "HSE06": 4.22}], "agreement": {"margin": 0.03, "all methods": {"on_each_member's_sign": {"agree": 4, "disagree": 0}, "on_each_pair's_order": {"agree": 6, "disagree": 0}}, "r²SCAN against r²SCAN+rVV10": {"on_each_member's_sign": {"agree": 4, "disagree": 0}, "on_each_pair's_order": {"agree": 6, "disagree": 0}, "mean_difference": 0.015, "mean_absolute_difference_as_percent_of_the_mean_size": 0.6, "mean_absolute_difference_in_changes_between_members_as_percent_of_their_mean_size": 2.0}, "PBEsol against r²SCAN+rVV10": {"on_each_member's_sign": {"agree": 4, "disagree": 0}, "on_each_pair's_order": {"agree": 6, "disagree": 0}, "mean_difference": -0.417, "mean_absolute_difference_as_percent_of_the_mean_size": 16.6, "mean_absolute_difference_in_changes_between_members_as_percent_of_their_mean_size": 24.1}, "LDA against r²SCAN+rVV10": {"on_each_member's_sign": {"agree": 4, "disagree": 0}, "on_each_pair's_order": {"agree": 6, "disagree": 0}, "mean_difference": -0.393, "mean_absolute_difference_as_percent_of_the_mean_size": 15.6, "mean_absolute_difference_in_changes_between_members_as_percent_of_their_mean_size": 10.8}, "HSE06 against r²SCAN+rVV10": {"on_each_member's_sign": {"agree": 4, "disagree": 0}, "on_each_pair's_order": {"agree": 6, "disagree": 0}, "mean_difference": 0.833, "mean_absolute_difference_as_percent_of_the_mean_size": 33.0, "mean_absolute_difference_in_changes_between_members_as_percent_of_their_mean_size": 8.4}}}, {"quantity": "the barrier to uniform reversal by the layered hexagonal structure, in meV per formula unit", "methods_and_checks": ["DFT, from structures that the learned potential PET-MAD proposed. Each semilocal functional has its own relaxations, and any other method is a single point on those of r²SCAN+rVV10. A film is a bulk cell, strained from its own composition's stress-free wurtzite phase. A barrier is its top over the starting state, so it leaves out the larger climb from any lower structure on the way. Barriers have no measured values. The nearest checks against measurements follow, for r²SCAN+rVV10. The steepest slope of a uniform reversal's energy against its polarisation, in stress-free cells, against alloy films' coercive fields: 4.0 times as large on 9 values (mark 50%). This missed our marks. In clamped AlScN it's 6 times. Films switch by nuclei and moving walls. That slope's relative changes, against those of coercive fields: the changes are 39% off; 12 of 14 go the right way. This met our marks."], "members": [{"member": "Ti", "r²SCAN+rVV10": 185.3, "r²SCAN": 195.1, "PBEsol": 154.9, "LDA": 146.4, "HSE06": 186.9}, {"member": "Zr", "r²SCAN+rVV10": 194.9, "r²SCAN": 203.4, "PBEsol": 160.5, "LDA": 158.0, "HSE06": 190.6}, {"member": "Hf", "r²SCAN+rVV10": 191.8, "r²SCAN": 201.2, "PBEsol": 161.9, "LDA": 158.1, "HSE06": 195.8}, {"member": "Si", "r²SCAN+rVV10": 364.6, "r²SCAN": 371.5, "PBEsol": 327.4, "LDA": 329.7, "HSE06": 364.0}], "agreement": {"margin": 2.0, "all methods": {"on_each_member's_sign": {"agree": 4, "disagree": 0}, "on_each_pair's_order": {"agree": 5, "disagree": 1}}, "r²SCAN against r²SCAN+rVV10": {"on_each_member's_sign": {"agree": 4, "disagree": 0}, "on_each_pair's_order": {"agree": 6, "disagree": 0}, "mean_difference": 8.65, "mean_absolute_difference_as_percent_of_the_mean_size": 3.7, "mean_absolute_difference_in_changes_between_members_as_percent_of_their_mean_size": 1.8}, "PBEsol against r²SCAN+rVV10": {"on_each_member's_sign": {"agree": 4, "disagree": 0}, "on_each_pair's_order": {"agree": 5, "disagree": 0, "too_close_to_tell": 1}, "mean_difference": -33.0, "mean_absolute_difference_as_percent_of_the_mean_size": 14.1, "mean_absolute_difference_in_changes_between_members_as_percent_of_their_mean_size": 4.8}, "LDA against r²SCAN+rVV10": {"on_each_member's_sign": {"agree": 4, "disagree": 0}, "on_each_pair's_order": {"agree": 5, "disagree": 0, "too_close_to_tell": 1}, "mean_difference": -36.1, "mean_absolute_difference_as_percent_of_the_mean_size": 15.4, "mean_absolute_difference_in_changes_between_members_as_percent_of_their_mean_size": 3.3}, "HSE06 against r²SCAN+rVV10": {"on_each_member's_sign": {"agree": 4, "disagree": 0}, "on_each_pair's_order": {"agree": 5, "disagree": 1}, "mean_difference": 0.175, "mean_absolute_difference_as_percent_of_the_mean_size": 1.1, "mean_absolute_difference_in_changes_between_members_as_percent_of_their_mean_size": 5.0}}}, {"quantity": "the barrier on the lowest free path found, in meV per formula unit", "methods_and_checks": ["DFT, from structures that the learned potential PET-MAD proposed. Each semilocal functional has its own relaxations, and any other method is a single point on those of r²SCAN+rVV10. A film is a bulk cell, strained from its own composition's stress-free wurtzite phase. A barrier is its top over the starting state, so it leaves out the larger climb from any lower structure on the way. On a free path the rows of atoms needn't reverse in step, so its barrier depends on the cell's size. The main method is r²SCAN+rVV10. The other methods have only the saddle that is highest in the main one. Barriers have no measured values. The nearest checks against measurements follow, for r²SCAN+rVV10. The steepest slope of a uniform reversal's energy against its polarisation, in stress-free cells, against alloy films' coercive fields: 4.0 times as large on 9 values (mark 50%). This missed our marks. In clamped AlScN it's 6 times. Films switch by nuclei and moving walls. That slope's relative changes, against those of coercive fields: the changes are 39% off; 12 of 14 go the right way. This met our marks."]}, {"quantity": "the polarisation that reverses by the layered hexagonal structure, in μC/cm²", "methods_and_checks": ["DFT, from structures that the learned potential PET-MAD proposed. Each semilocal functional has its own relaxations, and any other method is a single point on those of r²SCAN+rVV10. A film is a bulk cell, strained from its own composition's stress-free wurtzite phase. The nearest checks against measurements follow, for r²SCAN+rVV10. The polarisation, against the remanent one of AlScN, AlBN, AlYN, AlGdN, GaScN and ZnMgO films: 7% off on 15 values (mark 10%); the changes are 37% off; 6 of 6 go the right way. This met our marks."], "members": [{"member": "Ti", "r²SCAN+rVV10": 118.8, "r²SCAN": 119.0, "PBEsol": 117.2, "LDA": 118.3}, {"member": "Zr", "r²SCAN+rVV10": 108.5, "r²SCAN": 109.0, "PBEsol": 106.5, "LDA": 107.1}, {"member": "Hf", "r²SCAN+rVV10": 109.9, "r²SCAN": 110.5, "PBEsol": 108.4, "LDA": 109.2}, {"member": "Si", "r²SCAN+rVV10": 129.7, "r²SCAN": 129.6, "PBEsol": 128.5, "LDA": 130.5}], "agreement": {"margin": 0.3, "all methods": {"on_each_member's_sign": {"agree": 4, "disagree": 0}, "on_each_pair's_order": {"agree": 6, "disagree": 0}}, "r²SCAN against r²SCAN+rVV10": {"on_each_member's_sign": {"agree": 4, "disagree": 0}, "on_each_pair's_order": {"agree": 6, "disagree": 0}, "mean_difference": 0.3, "mean_absolute_difference_as_percent_of_the_mean_size": 0.3, "mean_absolute_difference_in_changes_between_members_as_percent_of_their_mean_size": 3.3}, "PBEsol against r²SCAN+rVV10": {"on_each_member's_sign": {"agree": 4, "disagree": 0}, "on_each_pair's_order": {"agree": 6, "disagree": 0}, "mean_difference": -1.57, "mean_absolute_difference_as_percent_of_the_mean_size": 1.3, "mean_absolute_difference_in_changes_between_members_as_percent_of_their_mean_size": 3.4}, "LDA against r²SCAN+rVV10": {"on_each_member's_sign": {"agree": 4, "disagree": 0}, "on_each_pair's_order": {"agree": 6, "disagree": 0}, "mean_difference": -0.45, "mean_absolute_difference_as_percent_of_the_mean_size": 0.7, "mean_absolute_difference_in_changes_between_members_as_percent_of_their_mean_size": 9.4}}}]}